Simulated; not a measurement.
{"formula": "CaZrO3", "space_group": "P4/mbm", "property": "spin–orbit splittings at the band edges", "method": {"name": "r²SCAN with spin–orbit coupling", "program": "dft", "known_error": "In our tests on 11 semiconductors with no atom heavier than tellurium, r²SCAN's split-off energies were typically 5% under the measured ones (in Carrier and Wei, arXiv:cond-mat/0403409), while its gaps are usually too narrow, and its spin splittings have had only one test against measurement (Sakano et al., arXiv:1205.3005)."}, "notes": ["The bands, and so the gap, were made self-consistent with spin–orbit coupling, with no atom moved.", "The crystal has an inversion, which with time reversal keeps every level twofold, so no band's spins are split.", "The remaining notes are on the crystal's structure and ground state.", "The gap in r²SCAN is typically 20 to 30% too narrow, by our tests."], "structure": {"cell": {"a": 5.656, "c": 4.126}, "sites": [["Ca", "2c", 0, 0.5, 0.5], ["Zr", "2a", 0, 0, 0], ["O", "2b", 0, 0, 0.5], ["O", "4g", 0.1743, 0.6743, 0]], "relaxed_in": "r²SCAN", "starting_structure": "a calculated one from the Alexandria database"}, "values": {"r²SCAN_gap_without_the_coupling_eV": 3.83, "r²SCAN_gap_with_the_coupling_eV": 3.79, "valence_top_at": "Γ", "conduction_bottom_at": "Γ", "valence_spin_splitting_meV": 0, "valence_spin_splitting_coefficient_α_eV_Å": 0, "conduction_spin_splitting_meV": 0, "conduction_spin_splitting_coefficient_α_eV_Å": 0}, "ground_state": {"method": "r²SCAN", "program": "dft", "energy_above_hull_meV_per_atom": 80, "magnetic_order": "none"}, "notes_on_the_results": {"notes": ["Without the coupling, neither edge is a threefold level that lies clear of the other bands, so no split-off energy is given.", "The remaining notes are on the crystal's structure and ground state.", "The crystal lies 80 meV per atom above another structure of this formula, a measured one (COD 1532747) in space group Pnma."]}, "run_times": {"this_property": ["r²SCAN+SOC single point with band energies (10 atoms, 72 k-points, with a search for the band edges over many further k-points): 11 s on 16 vCPUs (AMD EPYC)."]}}